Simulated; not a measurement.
{"formula": "BeCdSn2As4", "space_group": "I-4", "property": "point defect", "of": {"defect": "Ni on Sn's site", "site": ["Sn", "2d", 0, 0.5, 0.75]}, "method": {"name": "r²SCAN+rVV10 supercell at one k-point, searched from several starting structures in PBEsol, corrected for its size, and set against HSE06's band edges", "program": "VASP 6.6.1, with our DFT code for the band edges and the permittivity, and pydefect 0.10.1 for the correction", "known_error": "Twenty-nine levels of Ti to Cu, nearly all in tetrahedral semiconductors, were 0.2 eV from measured ones on average, but both in gaps of over 3.5 eV were 0.8 too high; formation energies were 0.5 eV off for Schottky and Frenkel pairs, nearly all in halides, and a like calculation of neutral oxygen vacancies was 0.8 eV off."}, "notes": ["Charges from +2 to −4 were calculated, in a supercell of 48 atoms whose images lie 10.9 Å apart. There, at one mean-value k-point, away from Γ, VASP relaxed 35 defect structures with PBEsol, and then, with r²SCAN+rVV10, the best at each charge that the defect held. A relaxation stops, often at its first step in the second functional, once it is predicted to gain under 4 meV more in the first or 8 meV in the second, and that gain is counted. One that runs out of steps may have up to 50 meV left. The size correction (after Kumagai and Oba) uses a static permittivity of 13.9 to 14.1 by axis, from our DFT code's perturbation theory with r²SCAN. That functional gives this crystal a direct gap of only 0.51 eV, so the permittivity is a rough one, from a coarse k-mesh that avoids the points of high symmetry. Of two sites it is on the one that is lowest at a charge of −2, by 0.32 eV in PBEsol. Its other charges were started only there, and on another site its levels may differ.", "The remaining notes are on the crystal's structure and ground state.", "With spin–orbit coupling a gap in r²SCAN+rVV10 is usually too narrow, so it needn't be nearer the real one than the gap without."], "caution": "Some of these results are doubtful; see the notes after them.", "structure": {"cell": {"a": 5.817, "c": 11.733}, "sites": [["Be", "2a", 0, 0, 0], ["Cd", "2c", 0, 0.5, 0.25], ["Sn", "2b", 0, 0, 0.5], ["Sn", "2d", 0, 0.5, 0.75], ["As", "8g", 0.2238, 0.2248, 0.8854]], "relaxed_in": "r²SCAN+rVV10", "starting_structure": "a calculated one from the Open Quantum Materials Database"}, "values": {"host_band_gap_eV": 0.83, "stable_charges": [0, -1, -2], "transition_levels": [{"charges": "0/-1", "above_valence_band_eV": 0.42, "below_conduction_band_eV": 0.42}, {"charges": "-1/-2", "above_valence_band_eV": 0.72, "below_conduction_band_eV": 0.11}], "formation_energy_with_fermi_level_at_valence_band_top_eV": {"+2": 2.65, "+1": 1.86, "0": 1.69, "-1": 2.1, "-2": 2.82, "-3": 4.27}, "formation_energy_with_fermi_level_in_mid_gap_eV": 1.68, "growth_for_these_energies": {"favours_the_defect": "most", "chemical_potentials_from_elements_at_0_K_eV": {"Ni": -0.5, "Sn": -0.21}, "in_equilibrium_with": ["the phases into which the crystal would decompose, in its place", "solid BeSnAs₂ from the Materials Project", "solid CdSnAs₂ from the Materials Project", "solid Cd₃As₂ from the Materials Project", "solid NiAs₂ from the Materials Project", "solid NiBe from the Materials Project"]}, "unpaired_electrons": {"0": 0, "-1": null, "-2": 2}, "capture_of_a_carrier": {"charge_before": 0, "captures": "electron", "zero_phonon_line_eV": 0.42, "relaxation_energy_eV": 0.14, "mean_phonon_energy_meV": 23, "huang_rhys_factor": 6.2, "classical_barrier_to_nonradiative_capture_eV": 0.13, "emission_peak_if_radiative_eV": 0.28, "emission_width_at_300_K_eV": 0.21}}, "ground_state": {"method": "r²SCAN+rVV10", "program": "our DFT code", "energy_above_hull_meV_per_atom": 22, "magnetic_order": "none"}, "notes_on_the_results": {"notes": ["Aligned by the mean electrostatic potential, HSE06's valence-band top lies 0.17 eV below r²SCAN+rVV10's, and its conduction-band bottom 0.19 eV above r²SCAN+rVV10's, whose gap is 0.48 eV with the supercell's settings. These values leave out spin–orbit coupling, which narrows the ground state's gap by 0.10 eV. Unless it is said below, a deep level stays put while those edges move, so its depth changes by that edge's shift.", "No positive state was found to be stable in the gap (though the crossing (+1/0) lies only 0.17 eV inside the valence band).", "At a charge of −2, with two unpaired electrons and 66% of the atoms' spin on one Ni, it has 4 As at 2.33 Å, where Sn had 4 As at 2.60 Å. At a charge of −1, with one unpaired electron and 64% of the atoms' spin on one Ni, it has 4 As at 2.30 to 2.34 Å, where Sn had 4 As at 2.60 Å. At a charge of 0, it has 4 As at 2.31 Å, where Sn had 4 As at 2.60 Å.", "These energies put the crystal 22 meV per atom above its competing phases of other formulas, which is within the functional's error, so it is taken as level with them, which narrows the chemical potentials' range or fixes them.", "At a charge of 0 the defect can capture an electron from the conduction-band bottom, which frees 0.42 eV. The atoms then move, by 2.6 amu^½ Å in mass-weighted distance, and give 0.14 eV to phonons, so the emission peaks at 0.28 eV. Of that relaxation, 0.03 eV is the correction for the cell's size, mostly for the ions' polarisation beyond it. The motion and its forces are only those within the cell. By the forces that set off that motion, the phonons' mean energy is 23 meV, and so the Huang–Rhys factor is 6.2. That makes the band 0.13 eV wide at half its height in the cold, and 0.21 eV at 300 K. The two states' parabolas cross 0.13 eV up, which is the classical barrier to capture without light. Any error in HSE06's gap passes into these energies. Stiff modes rule the phonons' mean energy, so the Huang–Rhys factor is a lower bound. This isn't the light of a transition within Ni's own d or f shells, which wasn't calculated. In our tests in GaN, this method's emission peaks were 0.15 to 0.9 eV too low.", "Where Ni has a partly filled d or f shell, its levels are less sure, since r²SCAN misplaces such a shell. The spin isn't settled, since with three unpaired electrons the charge of −1 lies only about 0.09 eV higher than with one. That near the conduction-band bottom, and at so high a charge, (−1/−2) may not lie in the gap at all, given the error of the correction for the cell's size.", "With the Fermi level at the valence-band top, the formation energy is 6.19 eV at a charge of −4. By these runs that charge is never stable, and in a larger cell the defect may not keep it.", "At a charge of +2 and −3, where it isn't stable, the last carriers may be the band's own, which only so small a cell holds near the defect. The size correction reaches 1.6 eV, so the energy at a charge of −3 is less sure. The level (−1/−2) lies inside r²SCAN's own conduction band, and would leave the gap if it moved with that edge to HSE06's. Only the nearest neighbours are listed, so longer bonds may be left out.", "The remaining notes are on the crystal's structure and ground state.", "In r²SCAN+rVV10, a gap as narrow as this crystal's is often half the real one, or less."]}, "run_times": {"this_property": ["Our DFT code, r²SCAN single point, 2 runs (8 atoms): 9 s (4×4×4 k-mesh) and 15 s (200 k-points) on 4 vCPUs (AMD EPYC).", "Our DFT code, r²SCAN single point with band energies, 2 runs (8 atoms, 128 k-points): 10 s (bands at 3 k-points) and 24 s (bands at 97 k-points) on 4 vCPUs (AMD EPYC).", "Our DFT code, HSE06 single point with band energies (8 atoms, 75 k-points, bands at 1 k-point): 44 s on 16 vCPUs (AMD EPYC).", "Our DFT code, r²SCAN single point with band energies (8 atoms, 5×5×5 k-mesh, bands at 4 k-points): 15 s on 4 vCPUs (AMD EPYC).", "Our DFT code, r²SCAN DFPT permittivity and Born charges with their ground state (8 atoms, 4×4×4 k-mesh): 3.2 min on 16 vCPUs (AMD EPYC).", "Our DFT code, r²SCAN DFPT Γ-point phonons with their ground state (8 atoms, 4×4×4 k-mesh): 11 min on 16 vCPUs (AMD EPYC).", "pydefect, finite-size charge corrections, 39 runs: 2 to 3 s each on 4 vCPUs (AMD EPYC), summing to 88 s.", "Its runs, timed or not, include those on the perfect crystal, and any on an element, but not those behind its hull of competing phases."]}}